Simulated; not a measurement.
{"formula": "GeS", "space_group": "Imm2", "property": "surface energy and band edges", "of": {"face": "(0 1 0)", "termination": "Ge, with S at 0.23 Å beneath it as cut"}, "method": {"name": "r²SCAN+rVV10 on a slab", "program": "dft"}, "notes": ["The cut breaks no bond between nearest neighbours.", "The slab is bare and stoichiometric. A learned potential (PET-OMat) chose its cut and starting positions, from which r²SCAN+rVV10 relaxed it."], "caution": "The crystal's structure or ground state is in some doubt; see the notes after the results.", "structure": {"cell": {"a": 3.564, "b": 12.023, "c": 4.46}, "sites": [["Ge", "4d", 0, 0.1433, 0], ["S", "4d", 0, 0.3379, 0.136]], "relaxed_in": "r²SCAN+rVV10", "starting_structure": "a calculated one from the Alexandria database", "slab": {"atoms": 12, "thickness_A": 18.0, "surface_cell": {"a": 3.56, "b": 4.46, "gamma": 90.0}}}, "values": {"surface_energy_J_per_m2": null, "ionisation_energy_eV": null, "electron_affinity_eV": null}, "ground_state": {"method": "r²SCAN+rVV10", "program": "dft", "energy_above_hull_meV_per_atom": 80, "magnetic_order": "none"}, "notes_on_the_results": {"notes": ["The relaxed slab lies lower in energy than the crystal, so it has found another structure. So its figures are unreliable, and none is given as a value.", "The remaining notes are on the crystal's structure and ground state.", "Another structure of this formula, a measured one (COD 2107064) in space group Pnma, lies 60 meV per atom below the crystal.", "In r²SCAN+rVV10, a gap as narrow as this crystal's is often half the real one, or less."], "on_the_method": {"known_error": "None applies, since it gives no value."}}, "run_times": {"this_property": ["The learned potential PET-OMat, first guess at the structure, which DFT may not use (4 atoms): 10 s on 4 vCPUs (AMD EPYC).", "The learned potential PET-OMat, screening and relaxations of candidate slabs (at most 128 atoms, 13 faces): 97 s on 16 vCPUs (Intel Xeon).", "r²SCAN+rVV10 relaxation in a fixed cell (12 atoms, 35 k-points, cell with vacuum, 10 steps): 20 s on 16 vCPUs (Intel Xeon).", "r²SCAN+rVV10 single point, 2 runs: 22 s (4 atoms, 336 k-points) and 30 s (12 atoms, 56 k-points, cell with vacuum) on 4 vCPUs (Intel Xeon).", "r²SCAN+rVV10 single point with band energies (4 atoms, 243 k-points, bands at 1 k-point): 10 s on 4 vCPUs (Intel Xeon).", "HSE06 single point with band energies (4 atoms, 243 k-points, bands at 4 k-points): 21 s on 16 vCPUs (AMD EPYC).", "Together these used 42 vCPU-minutes."]}}